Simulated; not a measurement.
{"formula": "Ta2Ni9Ir", "space_group": "P-1", "property": "plasma frequency and Fermi velocity", "method": {"name": "r²SCAN", "program": "The DFT code and BoltzTraP2 26.3.1", "known_error": "In our tests on 28 metals, its plasma frequencies missed the measured ones by 13% in the median and were mostly too high, most of all in the magnets Fe and FeSn, at 1.7 and 2.6 times the measured."}, "notes": ["BoltzTraP2 interpolated the bands from 17012 irreducible k-points. The sums over the Fermi surface are at 300 K, without spin–orbit coupling. The plasma frequency is Drude's, unscreened. All electrons are taken to have one mean free path λ, which isn't calculated. Correlations that make electrons heavier are left out."], "structure": {"cell": {"a": 4.395, "b": 5.792, "c": 6.278, "alpha": 68.99, "beta": 89.88, "gamma": 75.15}, "sites": [["Ta", "2i", 0.4061, 0.2776, 0.9183], ["Ni", "1a", 0, 0, 0], ["Ni", "2i", 0.0788, 0.2472, 0.5871], ["Ni", "2i", 0.1644, 0.4862, 0.1801], ["Ni", "2i", 0.2394, 0.7658, 0.75], ["Ni", "2i", 0.339, 0.9959, 0.3348], ["Ir", "1h", 0.5, 0.5, 0.5]], "relaxed_in": "r²SCAN", "starting_structure": "a calculated one from the Alexandria database"}, "values": {"plasma_frequency_eV": 2.75, "rms_fermi_velocity_1e5_m_per_s": 2.08, "resistivity_times_mean_free_path_1e-16_ohm_m2": 14.6, "lowest_plasma_frequency_eV": 2.57, "highest_plasma_frequency_eV": 2.89, "resistivity_times_mean_free_path_along_best_axis_1e-16_ohm_m2": 13.3, "resistivity_times_mean_free_path_along_worst_axis_1e-16_ohm_m2": 16.2}, "ground_state": {"method": "r²SCAN", "program": "dft", "energy_above_hull_meV_per_atom": 121, "magnetic_order": "none"}, "notes_on_the_results": {"notes": ["The plasma frequency is 2.89 eV at 19° from the normal to the ac plane, 2.78 at 24° from [10−1] and 2.57 at 9° from [111], with a root mean square of 2.75. On their own k-mesh, these sums have 0.80 states per eV and atom at the Fermi level.", "The resistivity times λ is 13.3 × 10⁻¹⁶ Ω m² at 19° from the normal to the ac plane, 14.7 at 16° from a and 16.2 at 14° from [011], with a harmonic mean of 14.6."]}, "run_times": {"this_property": ["r²SCAN single point with band energies, 38 runs (12 atoms, 336 k-points): from 16 s (bands at 320 k-points) to 74 s (bands at 810 k-points) on 16 vCPUs, summing to 29 min.", "BoltzTraP2, band interpolation and Boltzmann transport, 3 runs (12 atoms): from 4 s (8 bands, 290 irreducible k-points) to 19 s (9 bands, 2,144 irreducible k-points) on 4 vCPUs (Intel Xeon), summing to 29 s.", "BoltzTraP2, band interpolation and Boltzmann transport, 2 runs (12 atoms, 9 bands): 91 s (5,986 irreducible k-points) and 12 min (17,012 irreducible k-points) on 32 vCPUs.", "Together these used 15 vCPU-hours."]}}